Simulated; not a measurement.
{"formula": "Pd12Pt5Ag", "space_group": "C2/m", "property": "magnetic ground state among collinear orders", "method": {"name": "r²SCAN", "program": "dft", "known_error": "On metals with no moment on V to Ni or in an f shell in our tests, it told rightly whether a magnet has a net moment or is an antiferromagnet in 4 of 7, gave moments to 7 of 18 that have no magnetic order, and made weak magnets' moments several times too large. Its competing phases and elements may have used any of our builds. Put on one zero, their energies agreed within 0.13 meV per atom in nine of ten, but about one magnetic run in fifty ended in another state."}, "notes": ["The moments are spins alone, and a site's is that within a sphere whose radius is about 0.4 of its atom's shortest bond.", "A label such as Pd1 counts that element's sites, in the structure's order.", "The values with spin–orbit coupling rest on a further run, with no atom moved and the spins started along c. All the others leave it out.", "The magnetic orders were compared without spin–orbit coupling, which is strong on Pt, and can change which is lowest."], "caution": "Some of these results are doubtful; see the notes after them.", "structure": {"cell": {"a": 14.455, "b": 8.32, "c": 4.813, "beta": 109.65}, "sites": [["Pd", "4g", 0, 0.3329, 0], ["Pd", "4h", 0, 0.1648, 0.5], ["Pd", "8j", 0.1663, 0.167, 0.9987], ["Pd", "8j", 0.1672, 0.3338, 0.503], ["Pt", "2a", 0, 0, 0], ["Pt", "4i", 0.1653, 0, 0.4951], ["Pt", "4i", 0.3314, 0, 0.9901], ["Ag", "2d", 0, 0.5, 0.5]], "relaxed_in": "r²SCAN", "starting_structure": "a calculated one from the Alexandria database"}, "values": {"magnetic_order": "ferromagnetic", "kind_of_order_is_decided_in_this_method": true, "net_moment_μB_per_formula_unit": 6.64, "magnetisation_T": 0.28, "site_moments_μB": {"Pd1": 0.35, "Pd2": 0.37, "Pd3": 0.41, "Pd4": 0.37, "Pt1": 0.48, "Pt2": 0.47, "Pt3": 0.47}, "spin_polarisation_at_fermi_level_percent": -40, "with_spin_orbit": {"sizes_of_spin_moments_μB": {"Pd": 0.12, "Pt": 0.15}, "net_spin_moment_μB_per_formula_unit": 2.12}, "without_it_on_the_same_k_points": {"sizes_of_spin_moments_μB": {"Pd": 0.36, "Pt": 0.45}, "net_spin_moment_μB_per_formula_unit": 6.26}, "list_of_orders": [{"order": "parallel spins", "energy_meV_per_magnetic_atom": 0}, {"order": "no moments", "energy_meV_per_magnetic_atom": 4.4}]}, "ground_state": {"method": "r²SCAN", "program": "dft", "energy_above_hull_meV_per_atom": 15}, "notes_on_the_results": {"notes": ["By their coarse meshes of k-points, the list's energies can be several meV off.", "The polarisation is averaged over about 0.1 eV, and is negative since it favours the minority spin.", "DFT often gives a metal weak moments that the real one lacks, so this one's may not be real.", "This is the lowest state found from 13 collinear starts. The list's distances and energies, per Pd or Pt atom, are from rougher runs with fewer k-points, on the structure relaxed from parallel spins. With the two compared states relaxed and with the full k-points, the best other state lies 5.1 meV per Pd or Pt atom higher.", "Spin–orbit coupling takes the ground state's density of states at the Fermi level from 1.26 to 1.58 per eV per atom. So large a change may come from a sharp peak, and is then unreliable."]}}